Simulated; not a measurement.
{"formula": "K3AlO3", "space_group": "C2/m", "property": "Seebeck coefficient against doping and temperature", "of": {"carriers": "electrons"}, "method": {"name": "Boltzmann equation at a constant relaxation time, on r²SCAN's bands with spin–orbit coupling", "program": "The DFT code and BoltzTraP2 26.3.1", "known_error": "In our only tests with gaps over 1 eV in r²SCAN, on three oxides and TiCoSb, whose gaps reach 2.2 eV, it fell short of all 14 measured coefficients, typically by a third."}, "notes": ["BoltzTraP2 interpolated the bands from 129 k-points that symmetry leaves distinct, and misses further points near the edges by about 1 meV.", "Each mass is that of one parabolic band with as many electrons and the same conductivity or Seebeck coefficient.", "The values without an axis are for grains of all orientations side by side. In so low a symmetry the axes are the conductivity's principal ones, which are found anew at each doping and temperature.", "While one sign of carrier conducts, the coefficient depends on how the relaxation time changes with energy, and not on its length. The second set of values has scattering in proportion to the density of states, which in doped crystals missed measurements by more, nearly always falling short, and sometimes had the wrong sign.", "The highest power factor is sought among the dopings of 10¹⁷ to 10²¹ per cm³ that give the coefficient the carriers' own sign, and leave the Fermi level within 0.5 eV of the gap.", "Doping only moves the Fermi level in the static crystal's bands, which is crude at 10²¹ per cm³. Phonon drag and polarons are left out, and whether the crystal can be so doped or so heated isn't calculated.", "The remaining notes are on the crystal's structure and ground state.", "The gap in r²SCAN is typically 20 to 30% too narrow, by our tests."], "caution": "Some of these results are doubtful; see the notes after them.", "values": {"net_doping_per_cm3": [1e+18, 1e+19, 1e+20, 1e+21], "seebeck_coefficient_microvolt_per_K": {"300 K": [-394, -204, -64, null], "600 K": [-484, -289, -117, null], "900 K": [-537, -341, -158, null]}, "seebeck_coefficient_with_scattering_by_density_of_states_microvolt_per_K": {"300 K": [-344, -161, -40, null], "600 K": [-435, -242, -81, null], "900 K": [-487, -291, -115, null]}, "seebeck_coefficient_by_axis_microvolt_per_K": {"best conducting": {"300 K": [-394, -204, -64, null], "600 K": [-484, -289, -117, null], "900 K": [-537, -341, -158, null]}, "second": {"300 K": [-394, -204, -64, null], "600 K": [-484, -288, -117, null], "900 K": [-537, -340, -158, null]}, "third": {"300 K": [-394, -204, -64, null], "600 K": [-484, -289, -118, null], "900 K": [-538, -342, -159, null]}}, "conductivity_over_relaxation_time_1e18_per_ohm_m_s": {"300 K": [0.06, 0.6, 5.7, null], "600 K": [0.058, 0.58, 5.6, null], "900 K": [0.057, 0.56, 5.5, null]}, "conductivity_over_relaxation_time_by_axis_1e18_per_ohm_m_s": {"best conducting": {"300 K": [0.062, 0.62, 5.9, null], "600 K": [0.06, 0.6, 5.8, null], "900 K": [0.058, 0.58, 5.6, null]}, "second": {"300 K": [0.06, 0.6, 5.7, null], "600 K": [0.059, 0.58, 5.6, null], "900 K": [0.057, 0.57, 5.5, null]}, "third": {"300 K": [0.058, 0.58, 5.5, null], "600 K": [0.056, 0.56, 5.4, null], "900 K": [0.055, 0.55, 5.3, null]}}, "fermi_level_above_the_conduction_band_bottom_eV": {"300 K": [-0.05, 0.02, 0.16, null], "600 K": [-0.16, -0.04, 0.15, null], "900 K": [-0.29, -0.11, 0.12, null]}, "conductivity_mass_in_electron_masses": {"300 K": [0.47, 0.47, 0.49, null], "600 K": [0.48, 0.48, 0.5, null], "900 K": [0.5, 0.5, 0.51, null]}, "seebeck_mass_in_electron_masses": {"300 K": [0.46, 0.46, 0.47, null], "600 K": [0.46, 0.47, 0.47, null], "900 K": [0.47, 0.47, 0.47, null]}, "highest_power_factor_over_relaxation_time_1e10_W_per_m_K2_s": {"300 K": 2.8, "600 K": 7.8, "900 K": 14}, "doping_at_that_power_factor_per_cm3": {"300 K": 3e+19, "600 K": 8e+19, "900 K": 1e+20}, "seebeck_coefficient_at_that_power_factor_microvolt_per_K": {"300 K": -130, "600 K": -134, "900 K": -135}, "gap_of_these_bands_eV": 3.65}, "structure": {"cell": {"a": 6.977, "b": 10.969, "c": 6.433, "beta": 102.7}, "sites": [["K", "4g", 0, 0.1952, 0], ["K", "4h", 0, 0.2659, 0.5], ["K", "4i", 0.3718, 0, 0.1472], ["Al", "4i", 0.1623, 0, 0.6455], ["O", "4i", 0.0993, 0, 0.3541], ["O", "8j", 0.2171, 0.3687, 0.2378]], "relaxed_in": "r²SCAN", "starting_structure": "a calculated one from the Materials Project"}, "ground_state": {"method": "r²SCAN", "program": "dft", "energy_above_hull_meV_per_atom": 0, "magnetic_order": "none"}, "notes_on_the_results": {"notes": ["The bands have a gap of 3.65 eV, against a gap of 3.65 eV without spin–orbit coupling.", "Within 0.3 eV of their bottom, the conduction bands have minima at Γ (one valley).", "A null Seebeck coefficient at one doping is where the Fermi level would lie over 0.5 eV beyond the gap, which wasn't calculated.", "The remaining notes are on the crystal's structure and ground state.", "Learned potentials relaxed some other structures of this formula and put them higher, and DFT didn't calculate them, so one may still be lower."]}, "run_times": {"this_property": ["r²SCAN+SOC single point with band energies, 3 runs (14 atoms, 48 k-points): from 9 s (bands at 32 k-points) to 20 s (bands at 55 k-points) on 16 vCPUs (AMD EPYC), summing to 48 s.", "BoltzTraP2, band interpolation and Boltzmann transport (14 atoms, 11 bands, 129 irreducible k-points): 7 s on 4 vCPUs (AMD EPYC).", "BoltzTraP2, band interpolation and search for valleys (14 atoms, 11 bands, 129 irreducible k-points): 3 s on 4 vCPUs (AMD EPYC).", "Together these used 13 vCPU-minutes."]}}